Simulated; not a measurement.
{"material": "R-3m MoB₂(10-14) on Cmcm NiB(110)", "family": "joints between two conductors", "design": {"substrate": "NiB", "film": "MoB2", "fit": 1}, "method": "One abrupt interface between two stoichiometric slabs in vacuum, at 0 K, with the film strained to the substrate. Indices are on the axes of each space group's standard setting. Each crystal was relaxed beforehand in r²SCAN+rVV10 in VASP. The learned potential PET-MAD ranked its faces and endings, and with D3 chose the arrangement, and but for magnetic metals and some other magnets set the film's thinning and inner displacements and each slab's far face, which DFT holds as they are. r²SCAN+rVV10 in our DFT code (PAW, 480 eV, dipole correction) relaxed up to 6 Å on each side of the interface, and the same atoms of each slab alone, for up to three pairs of endings. The values are those of the pair with the highest work of separation less the cost of its two cuts, which is the potential's less what the bare slabs gain in DFT.", "check_against_measurements": {"summary": "The works were compared with published values for 30 pairs. The 6 pairs of solid elements, whose values rest on estimated surface energies, were 0.27 J/m² off (root mean square), but the 24 of a metal on a carbide, nitride or boride, mostly measured as liquid drops and then raised by 28% (the median by which the solid metals' calculated surface energies exceed their liquids' measured surface tensions), were 1.3 J/m² too high on average, and their differences hardly beat predicting none (1.15 against 1.26 J/m²). The work functions of 41 faces, nearly all of elements, were 0.31 eV off, and 0.11 eV too low on average. Works between other compounds, and the distance, are unchecked. About a fifth of the library was added after this comparison: most of its magnets, ordered alloys and semimetals, every crystal of over 24 atoms, and those with Pr, Nd or a noble gas.", "properties": {"work of separation": {"bar": "missed, with an error in a change of 1.18 J/m², against a bar of 0.45 and 1.44 for predicting no change", "least_change_taken_as_resolved": "1.45 J/m²"}, "contact potential": {"bar": "missed, with an error in a change of 0.41 eV, against a bar of 0.30 and 0.82 for predicting no change", "least_change_taken_as_resolved": "0.45 eV"}}}, "warnings": ["Nothing tests how far the two crystals would react in time, or whether this interface could be grown. Other faces, endings or oxygen contents can give very different values."], "substrate": {"formula": "NiB", "space_group": "Cmcm", "lattice_lengths_A": [2.908, 7.304, 2.959], "face": "(110)", "cells_in_the_ending": 1, "outer_planes_before_relaxing": "Ni, B at 0.8 Å, B at 1.1 Å, Ni at 1.9 Å", "on_the_relaxed_bare_face": "each element's outermost atom lies at a depth of 0.0 Å for Ni and 0.5 Å for B", "bare_work_function_eV": 4.83}, "film": {"formula": "MoB2", "space_group": "R-3m", "lattice_lengths_A": [3.009, 3.009, 20.905], "face": "(10-14)", "cells_in_the_ending": 1, "outer_planes_before_relaxing": "MoB₂, MoB₂ at 1.0 Å, MoB₂ at 2.4 Å", "on_the_relaxed_bare_face": "each element's outermost atom lies at a depth of 0.0 Å for B and 0.1 Å for Mo", "note": "The lattice lengths are the unstrained crystal's, and the bare levels the strained film's.", "bare_work_function_eV": 4.87}, "fit": "1 cell of MoB₂(10-14) on 2 of NiB(110), with [1-210] along [001], in 23.3 Å² and 62 atoms; the film is strained by +1.0% and −1.7% in the plane and +0.2% along its normal", "values": {"work_of_separation_J_per_m2": 4.12, "shortest_distance_across_A": 1.75, "contact_potential_eV": 0.04}, "standard_errors": {}, "definitions": {"work_of_separation_J_per_m2": "The energy to part the interface into two relaxed slabs, with the film still strained.", "shortest_distance_across_A": "The shortest distance between an atom of the substrate and one of the film.", "contact_potential_eV": "The film's work function less the substrate's, on the bare faces that join."}, "search": ["the learned potential PET-MAD, with D3's dispersion, relaxed 32 placings, and has a work of separation of 4.23 J/m² for this one", "NiB ends, before relaxing and in one cell of its face, in Ni, B at 0.8 Å, B at 1.1 Å, Ni at 1.9 Å", "MoB₂ ends, before relaxing and in one cell of its face, in MoB₂, MoB₂ at 1.0 Å, MoB₂ at 2.4 Å"], "other_endings": [], "bonding": "shortest distance across 1.75 Å (B–B, the film's atom first); contacts within 1.17 times their covalent radii and 0.7 Å of both atoms' shortest: B–B 4.3 per nm² at 1.75 Å, B–Ni 8.6 per nm² at 1.98–2.08 Å, Mo–B 4.3 per nm² at 2.42 Å, Mo–Ni 12.9 per nm² at 2.56–2.67 Å", "structure": {"cell_A": [[2.959, 0.0, 0.0], [0.0, 7.861, 0.0], [0.0, 0.0, 34.56]], "symbols": "Ni B B Ni Ni B B Ni Ni B B Ni Ni B B Ni Ni B B Ni Ni B B Ni Ni B B Ni Ni B B Ni B Mo B B Mo B B Mo B B Mo B B Mo B B Mo B B Mo B B Mo B B Mo B B Mo B", "substrate_atoms": 32, "positions_from_the_learned_potential_A": [[2.22, 2.69, 6.65], [2.22, 0.74, 7.12], [0.74, 3.72, 7.37], [0.74, 1.68, 8.3], [2.22, 3.68, 9.1], [2.22, 1.73, 9.83], [0.74, 0.78, 10.2], [0.74, 2.78, 10.96], [2.22, 0.82, 11.74], [2.22, 2.81, 12.54], [0.74, 1.87, 12.91], [0.74, 3.82, 13.66], [2.22, 1.87, 14.41], [2.22, 3.66, 15.39], [0.75, 2.86, 16.14], [0.74, 0.81, 16.11], [2.22, 6.62, 6.65], [2.22, 4.67, 7.12], [0.74, 7.66, 7.37], [0.74, 5.61, 8.3], [2.22, 7.61, 9.1], [2.22, 5.66, 9.83], [0.74, 4.71, 10.2], [0.74, 6.71, 10.96], [2.22, 4.73, 11.75], [2.22, 6.73, 12.49], [0.74, 5.78, 12.87], [0.74, 7.78, 13.61], [2.22, 5.86, 14.35], [2.22, 7.74, 15.2], [0.74, 6.78, 15.66], [0.75, 4.87, 15.93], [2.22, 6.38, 27.74], [0.74, 4.67, 27.8], [2.22, 2.94, 27.91], [0.74, 2.43, 27.33], [2.23, 0.72, 26.96], [0.74, 6.82, 27.08], [0.74, 5.39, 25.67], [2.22, 3.58, 25.61], [0.74, 1.77, 25.59], [2.22, 1.4, 24.78], [0.75, 7.41, 24.7], [2.23, 5.59, 24.62], [2.23, 4.21, 23.36], [0.75, 2.39, 23.29], [2.22, 0.54, 23.24], [0.74, 0.19, 22.44], [2.23, 6.21, 22.37], [0.74, 4.39, 22.3], [0.75, 3.03, 21.05], [2.22, 1.2, 20.96], [0.75, 7.21, 20.9], [2.22, 6.86, 20.09], [0.75, 5.03, 20.05], [2.22, 3.22, 19.99], [2.22, 1.86, 18.72], [0.74, 0.04, 18.68], [2.22, 6.11, 18.49], [0.74, 5.76, 17.69], [2.23, 3.9, 17.8], [0.74, 2.08, 17.73]], "relaxed_positions_A": [[2.22, 2.69, 6.65], [2.22, 0.74, 7.12], [0.74, 3.72, 7.37], [0.74, 1.68, 8.3], [2.22, 3.68, 9.1], [2.22, 1.73, 9.83], [0.74, 0.78, 10.2], [0.74, 2.78, 10.96], [2.22, 0.79, 11.75], [2.22, 2.79, 12.54], [0.74, 1.84, 12.92], [0.74, 3.79, 13.68], [2.22, 1.83, 14.4], [2.22, 3.6, 15.45], [0.74, 2.84, 16.17], [0.74, 0.82, 16.13], [2.22, 6.62, 6.65], [2.22, 4.67, 7.12], [0.74, 7.66, 7.37], [0.74, 5.61, 8.3], [2.22, 7.61, 9.1], [2.22, 5.66, 9.83], [0.74, 4.71, 10.2], [0.74, 6.71, 10.96], [2.22, 4.71, 11.77], [2.22, 6.72, 12.5], [0.74, 5.75, 12.89], [0.74, 7.75, 13.62], [2.22, 5.84, 14.37], [2.22, 7.7, 15.26], [0.74, 6.77, 15.78], [0.74, 4.86, 15.95], [2.22, 6.42, 27.78], [0.74, 4.71, 27.84], [2.22, 2.99, 27.95], [0.74, 2.48, 27.37], [2.22, 0.77, 27.0], [0.74, 6.86, 27.12], [0.74, 5.43, 25.72], [2.22, 3.63, 25.66], [0.74, 1.81, 25.63], [2.22, 1.45, 24.82], [0.74, 7.46, 24.74], [2.22, 5.64, 24.67], [2.22, 4.26, 23.41], [0.74, 2.44, 23.33], [2.22, 0.59, 23.28], [0.74, 0.24, 22.48], [2.22, 6.25, 22.41], [0.74, 4.43, 22.33], [0.74, 3.1, 21.08], [2.22, 1.25, 21.0], [0.74, 7.27, 20.93], [2.22, 6.91, 20.11], [0.74, 5.09, 20.09], [2.22, 3.26, 20.03], [2.22, 1.94, 18.75], [0.74, 0.09, 18.7], [2.22, 6.15, 18.51], [0.74, 5.87, 17.65], [2.22, 3.95, 17.84], [0.74, 2.11, 17.76]], "largest_force_eV_per_A": 0.019}, "run_times": ["structure search with the learned potential PET-MAD and D3 (62 atoms): 143 s on 16 vCPUs (AMD EPYC).", "r²SCAN+rVV10 relaxation of a slab in our DFT code, 3 runs (30 to 62 atoms): 40 to 142 s each on 16 vCPUs (Intel Xeon).", "r²SCAN+rVV10 single point of a slab in our DFT code, 3 runs (30 to 62 atoms): 22 to 172 s each on 16 vCPUs (Intel Xeon)."]}